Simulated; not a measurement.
{"formula": "PbTe", "space_group": "Fm-3m", "property": "point defect", "of": {"defect": "Pb vacancy"}, "method": {"name": "HSE06 supercell at one k-point, with the atoms held where r²SCAN+rVV10 left them after a search in PBEsol, and corrected for its size", "program": "VASP 6.6.1, with our DFT code for the band gap and the permittivities, our DFT code for the step to the valence-band top, and pydefect 0.10.1 for the correction", "known_error": "This sort of defect wasn't checked systematically, but donors' levels deeper than 0.1 eV were 0.3 eV from measured ones on average, and anion vacancies' 0.5 eV. Any check of this hybrid's levels against measurement, here or in the notes, used r²SCAN's step from the supercell's highest filled level to the valence-band top. None was repeated with the hybrid's own step, which is used here. That step is calculated in our DFT code, and is taken to be the same in VASP."}, "notes": ["Charges from +4 to −2 were calculated, in a supercell of 54 atoms whose images lie 13.8 Å apart. There, at one mean-value k-point, away from Γ, VASP relaxed 26 defect structures with PBEsol, and then, with r²SCAN+rVV10, the best at each charge that the defect held. A relaxation stops, often at its first step in the second functional, once it is predicted to gain under 4 meV more in the first or 8 meV in the second, and that gain is counted. One that runs out of steps may have up to 50 meV left. The size correction (after Kumagai and Oba) uses a static permittivity of over 200.", "Only the nearest neighbours are listed, so longer bonds may be left out.", "The remaining notes are on the crystal's structure and ground state.", "The ground state's two gaps alone don't show whether spin–orbit coupling has inverted the bands.", "Without spin–orbit coupling, the gap in r²SCAN+rVV10 of a compound of Pb, Bi or Po can be far wider than the real one, as it is in PbTe and Bi₂Te₃.", "With spin–orbit coupling a gap in r²SCAN+rVV10 is usually too narrow, unless the bands are inverted, so it needn't be nearer the real one than the gap without."], "caution": "Some of these results are doubtful; see the notes after them.", "values": {"host_band_gap_eV": 1.15, "stable_charges": [2, -2], "further_charges_may_be_stable": true, "transition_levels": [{"charges": "+2/-2", "above_valence_band_eV": 0.14, "below_conduction_band_eV": 1.01}]}, "structure": {"cell": {"a": 6.491}, "sites": [["Pb", "4a", 0, 0, 0], ["Te", "4b", 0.5, 0.5, 0.5]], "relaxed_in": "r²SCAN+rVV10", "starting_structure": "a calculated one from the Materials Project"}, "ground_state": {"method": "r²SCAN+rVV10", "program": "our DFT code", "energy_above_hull_meV_per_atom": 0, "magnetic_order": "none"}, "notes_on_the_results": {"notes": ["VASP then ran HSE06 on five of the defect's structures and on the perfect cell, with the atoms held. Those are the states that were stable in r²SCAN or might become so, and the hybrid hasn't tested any other charge. The valence-band top is the perfect cell's highest level, moved by HSE06's own step from its k-point to the true top, and the gap of 1.1 eV is HSE06's by our DFT code. These values leave out spin–orbit coupling, which narrows the ground state's gap by 0.93 eV. The step from the perfect cell's highest filled level to the valence-band top is 0.33 eV, by two HSE06 runs in our DFT code on r²SCAN+rVV10's structures: the perfect supercell at its one k-point, and the crystal's own cell on a k-mesh. Having only one k-point shifts that level, usually downwards through the exact exchange, and counting the step from it cancels that error.", "A hybrid can put a charge's structures and spins in another order than r²SCAN+rVV10 does, and tends to favour bonds between anions. So any other one that r²SCAN+rVV10 had relaxed was to be repeated too, if by r²SCAN+rVV10's differences of energy it would come within 0.2 eV of being stable in HSE06, within 0.5 eV at a charge that HSE06 hadn't yet run, or within 0.8 eV where it has more such bonds than r²SCAN+rVV10's choice. That added one run, at a charge of +2, but that changes none of the stable states. One further state at a charge of +4 was left out, since r²SCAN+rVV10 holds its carriers only loosely. It may be stable all the same.", "As the Fermi level rises through the gap, the defect's charge goes from +2 to −2. (+2/−2) lies 0.14 eV above the valence-band top and 1.01 eV below the conduction-band bottom. It takes more than one electron at once (negative U), and there the charge +1 lies 0.54 eV higher, 0 lies 0.27 eV higher by a hydrogen-like estimate and −1 lies 0.13 eV higher by a hydrogen-like estimate.", "Counting from the valence-band top, the study from r²SCAN+rVV10's energies, in the same gap, has (+2/−2) at 0.08 eV.", "At a charge of −2, its 6 nearest Te (at first 3.25 Å away) move by under 0.05 Å on average. At a charge of +2, one Te atom nearby moves 2.7 Å, into the empty site, and then has 2 Te at 2.81 Å.", "At a charge of 0 or above, the vacancy's holes can bond the anions around it in many ways. So further starting structures brought those anions together, or moved one towards the empty site. The most promising new structures, if any, were also relaxed in r²SCAN+rVV10, and count where it finds them clearly lower. A still lower one isn't ruled out. That near the valence-band top, and at so high a charge, (+2/−2) may not lie in the gap at all, given the error of the correction for the cell's size.", "The remaining notes are on the crystal's structure and ground state.", "The crystal's relaxation moved far from the starting structure.", "The crystal's relaxation began in space group Pnma with 8 atoms in the primitive cell, and ended within 0.03 Å of the higher symmetry of space group Fm-3m."]}, "run_times": {"this_property": ["Our DFT code, r²SCAN single point, 2 runs (2 atoms): 3 s (8×8×8 k-mesh) and 6 s (5×5×5 k-mesh) on 4 vCPUs (Intel Xeon).", "Our DFT code, r²SCAN single point with band energies, 3 runs (2 atoms): from 3 s (5×5×5 k-mesh, bands at 47 k-points) to 6 s (5×5×5 k-mesh, bands at 13 k-points) on 4 vCPUs, summing to 13 s.", "Our DFT code, HSE06 single point with band energies (2 atoms, 6×6×6 k-mesh, bands at 1 k-point): 8 s on 16 vCPUs (AMD EPYC).", "Our DFT code, r²SCAN DFPT Γ-point phonons, permittivity and Born charges with their ground state (2 atoms, 7×7×7 k-mesh, 11×11×11 k-mesh for the density and further k-points of its own for the field's response): 46 s on 4 vCPUs (AMD EPYC).", "Our DFT code, r²SCAN DFPT Γ-point phonons with their ground state (2 atoms, 11×11×11 k-mesh): 12 s on 4 vCPUs (AMD EPYC).", "pydefect, finite-size charge corrections, 33 runs: 2 to 3 s each on 4 vCPUs (AMD EPYC), summing to 73 s.", "Our DFT code, HSE06 single point of the perfect supercell for the step to the valence-band top (54 atoms, 1 k-point): 17 s on 16 vCPUs (Intel Xeon).", "Our DFT code, HSE06 single point with band edges for the step to the valence-band top (2 atoms, 392 k-points): 5 s on 16 vCPUs (Intel Xeon).", "Its runs, timed or not, include those on the perfect crystal, and the semilocal search for the defect's structures."]}}